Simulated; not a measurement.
{"material": "amorphous SiO₂/largely crystalline HfO₂ with an oxide layer of 75% Be and 25% Li", "family": "dipole layers between amorphous silica and largely crystalline hafnia", "design": {"dopant": "Li", "codopant": "Be", "share": 75}, "added_cations_1e14_per_cm2": {"Be": 5.44, "Li": 1.81}, "method": "Learned potentials made this structure. NEP89 quenched the two films, and PET-MAD relaxed them, and then, with every mass set to 25 u, melted the middle of the stack at 5000 K, held it at 3200 K for 4.5 ps, cooled it to 1400 K in 9 ps and then to 100 K, and relaxed it. r²SCAN at 500 eV (PAW, Γ point, dipole correction) then relaxed it for up to 12 steps, towards 0.12 eV/Å. Atoms tagged 0 stayed where the potentials put them, and those tagged 2 moved as one body. The undoped stacks' and crystalline oxides' values were calculated beforehand in the DFT code, with the same PAW files. A threshold shift is the vacuum step of a blank, which is the same stack with a layer of HfO₂, less this stack's.", "check_against_measurements": "This method missed its check: for six elements, differences between mean shifts were 0.32 V off, where 0.25 was allowed and predicting no change gives 0.44. That supports a large change's direction, and not its size. The other quantities are unchecked. No measured shift was compared for Be. No measured shift was compared for Li.", "limits": "There is no silicon channel, gate metal or fixed charge, and the layer was put at the interface by hand. The potentials have no explicit long-range electrostatics. PET-MAD's energies favour large dipoles more than r²SCAN's do, so it probably exaggerates differences between layers. The slab's free faces can set its gap. The melt's height is fixed by an assumed volume for each oxide, which the added thickness mostly repeats.", "note": "This is one small glass. Its step scatters from glass to glass by 0.6 to 1.2 V, depending on the layer, so only the mean of many is a prediction. A state's shares are as the DFT code divides it among the atoms, and another division would give other shares.", "zero_of_the_shifts": "The blank only adds HfO₂ to HfO₂, which should shift nothing, yet its vacuum step lies 0.26 ± 0.05 V from that of the stack with no layer, for an unknown cause. So the zero of these shifts is unsure by about that much, and those from the blank were mostly more negative than the measured ones. This layer's mean shift is negative from the blank and positive from the stack with no layer, so the calculation doesn't show which way it moves a threshold.", "threshold_shift_of_all_cells_V": {"mean": -0.21, "standard_error": 0.079, "cells": 128, "mean_from_the_stack_with_no_layer": 0.055}, "r2SCAN": {"vacuum_step_hafnia_less_silica_eV": -0.744, "slab_gap_eV": 4.097, "highest_filled_state_shares": {"Si": 0.0, "O": 0.96, "Hf": 0.04, "Be": 0.0, "Li": 0.0}, "lowest_empty_state_shares": {"Si": 0.01, "O": 0.45, "Hf": 0.51, "Be": 0.02, "Li": 0.01}, "threshold_shift_V": -1.051, "largest_force_left_eV_per_angstrom": 0.105, "dopants": {"Be": {"effective_coordination_number": 3.42, "oxygen_bond_angstrom": 1.594, "share_of_its_oxygens_on_Si": 0.2, "share_of_its_oxygens_on_Hf": 0.87}, "Li": {"effective_coordination_number": 2.71, "oxygen_bond_angstrom": 1.942, "share_of_its_oxygens_on_Si": 0.8, "share_of_its_oxygens_on_Hf": 0.4}}, "Si_O_Si_bridges": 42, "oxygens_on_one_Si": 12, "O_O_bonds": 0}, "structure_from_the_learned_potentials": {"cell_angstrom": [10.5, 10.5, 27.0], "elements": "Si O O Si O O Si O O O O O O O O O O O Si Si O Si O O O O Si Si O O Si O O Si Si O Si O Si Si O O O O Si Si O O O O O O O Si Si O O O Si Si Si O O Si O O O Si O O O Si O O O O Hf O O O O Hf O O O O Hf O O O O O O Hf O Hf O O Hf O O O O Hf Hf Hf Hf Hf O Hf Hf Hf Hf O Hf Hf Hf O Hf O O O O Hf O Hf O O O O O O O O O O Hf O O Hf O Hf O O O Be Be O Be O O Be Be Li Be O Li O O", "tags": "001001101000110110010000100110111011001001111000011011011100100101110101111211211112112222121222212212221121211121221122111221112212122211222112111111111111111", "positions_angstrom": [[9.808, 4.388, 5.844], [6.827, 3.411, 7.638], [9.609, 6.556, 11.969], [0.954, 9.727, 6.292], [6.502, 7.398, 5.296], [4.978, 6.975, 9.719], [2.913, 4.451, 8.958], [2.878, 5.903, 8.2], [8.574, 7.392, 9.634], [0.759, 0.532, 5.306], [5.803, 4.938, 5.848], [9.678, 7.114, 7.3], [6.864, 6.861, 11.573], [7.248, 0.519, 11.204], [9.866, 4.404, 7.459], [2.978, 8.339, 8.999], [5.264, 6.373, 16.319], [4.779, 7.23, 7.133], [6.358, 0.833, 6.28], [8.823, 0.122, 11.0], [8.28, 4.0, 5.45], [10.03, 7.358, 5.737], [0.396, 3.266, 5.352], [7.738, 0.859, 7.179], [6.174, 4.742, 9.987], [0.888, 8.255, 5.611], [6.811, 3.658, 6.042], [9.926, 6.854, 10.401], [4.479, 10.22, 11.427], [4.859, 0.7, 6.996], [0.001, 4.144, 8.891], [2.641, 7.329, 11.41], [2.808, 1.763, 11.5], [3.263, 0.778, 7.43], [5.833, 3.562, 8.913], [2.894, 4.755, 10.548], [3.914, 7.117, 8.476], [10.159, 9.804, 7.314], [6.564, 2.001, 11.241], [6.037, 6.415, 6.491], [4.265, 3.652, 8.457], [10.267, 3.879, 12.202], [6.016, 2.197, 9.742], [1.54, 3.658, 8.68], [3.027, 5.79, 11.799], [0.844, 1.93, 6.157], [7.196, 6.24, 7.65], [6.655, 10.052, 5.299], [10.175, 5.834, 5.17], [1.979, 9.937, 10.827], [0.004, 5.523, 9.721], [2.39, 1.992, 6.72], [0.51, 8.001, 10.086], [3.281, 0.465, 10.643], [7.415, 8.677, 5.693], [9.059, 9.279, 11.812], [9.608, 3.104, 9.75], [3.34, 0.827, 9.058], [9.21, 0.554, 7.826], [8.287, 7.394, 8.068], [9.36, 2.928, 11.348], [6.299, 2.237, 5.435], [8.869, 8.301, 5.049], [2.04, 8.379, 10.336], [10.222, 1.77, 7.356], [4.637, 5.709, 12.053], [9.758, 1.33, 11.647], [5.703, 6.038, 10.852], [7.6, 8.695, 7.335], [9.074, 0.215, 9.402], [2.43, 9.941, 6.96], [9.411, 2.946, 15.871], [2.495, 2.91, 18.026], [2.722, 8.1, 16.674], [9.783, 4.08, 14.822], [6.307, 9.083, 21.94], [0.176, 5.352, 13.537], [3.46, 10.177, 14.567], [2.808, 9.085, 21.942], [9.866, 7.84, 17.55], [9.851, 5.344, 18.338], [8.0, 7.841, 12.854], [5.062, 3.586, 16.137], [4.553, 6.68, 19.938], [9.247, 1.365, 15.388], [1.208, 5.657, 16.116], [4.552, 2.682, 21.514], [9.805, 6.644, 21.899], [1.055, 9.404, 20.129], [2.805, 3.831, 21.951], [7.869, 3.143, 16.386], [6.303, 1.389, 21.885], [6.482, 9.203, 12.955], [2.806, 0.02, 20.408], [1.047, 1.434, 19.929], [6.307, 0.02, 20.412], [4.551, 1.429, 19.928], [5.175, 8.618, 17.659], [9.806, 0.024, 20.415], [9.807, 9.087, 21.946], [10.494, 9.527, 15.821], [4.556, 9.402, 20.123], [8.056, 1.433, 19.932], [4.557, 7.936, 21.518], [1.222, 1.254, 17.774], [3.931, 9.88, 16.58], [1.053, 2.682, 21.519], [5.209, 0.066, 13.538], [6.3, 3.831, 21.941], [6.627, 4.8, 16.631], [6.798, 8.064, 16.333], [7.188, 0.909, 16.239], [8.058, 7.936, 21.519], [6.048, 1.264, 17.78], [6.303, 5.271, 20.418], [2.804, 5.271, 20.424], [4.027, 6.944, 17.724], [10.095, 0.131, 18.195], [1.056, 7.938, 21.524], [9.803, 1.392, 21.889], [5.992, 4.363, 18.352], [2.867, 5.437, 18.329], [3.572, 2.253, 14.038], [9.805, 5.274, 20.425], [8.058, 6.682, 19.936], [0.674, 7.641, 16.058], [7.646, 6.46, 17.292], [10.288, 7.136, 14.36], [8.056, 4.156, 20.132], [8.059, 9.405, 20.126], [7.451, 7.301, 14.652], [2.806, 6.643, 21.895], [1.399, 1.144, 15.664], [2.801, 1.389, 21.88], [1.054, 4.158, 20.137], [6.308, 6.64, 21.889], [1.096, 4.584, 17.725], [5.805, 9.792, 15.528], [4.551, 4.153, 20.126], [8.053, 2.685, 21.518], [9.803, 3.833, 21.951], [4.575, 2.696, 17.977], [2.766, 0.015, 18.198], [1.051, 6.685, 19.941], [8.009, 9.617, 16.816], [8.961, 6.654, 18.141], [2.841, 1.232, 15.016], [2.096, 5.366, 13.03], [3.811, 2.292, 12.541], [3.923, 1.434, 16.321], [10.487, 2.931, 17.111], [4.74, 2.393, 15.157], [9.571, 9.441, 17.244], [5.971, 9.218, 11.074], [0.046, 0.455, 15.395], [5.349, 2.018, 12.284], [1.104, 1.004, 11.833], [6.103, 1.567, 14.676], [7.761, 3.025, 11.649]]}, "structure_after_r2SCAN": {"cell_angstrom": [10.5, 10.5, 27.0], "elements": "Si O O Si O O Si O O O O O O O O O O O Si Si O Si O O O O Si Si O O Si O O Si Si O Si O Si Si O O O O Si Si O O O O O O O Si Si O O O Si Si Si O O Si O O O Si O O O Si O O O O Hf O O O O Hf O O O O Hf O O O O O O Hf O Hf O O Hf O O O O Hf Hf Hf Hf Hf O Hf Hf Hf Hf O Hf Hf Hf O Hf O O O O Hf O Hf O O O O O O O O O O Hf O O Hf O Hf O O O Be Be O Be O O Be Be Li Be O Li O O", "tags": "001001101000110110010000100110111011001001111000011011011100100101110101111211211112112222121222212212221121211121221122111221112212122211222112111111111111111", "positions_angstrom": [[9.808, 4.388, 5.844], [6.827, 3.411, 7.638], [9.588, 6.467, 11.901], [0.954, 9.727, 6.292], [6.502, 7.398, 5.296], [4.972, 6.962, 9.713], [2.917, 4.455, 8.963], [2.878, 5.903, 8.2], [8.584, 7.387, 9.624], [0.759, 0.532, 5.306], [5.803, 4.938, 5.848], [9.678, 7.114, 7.3], [6.862, 6.913, 11.536], [7.285, 0.548, 11.234], [9.866, 4.404, 7.459], [2.977, 8.342, 8.976], [5.151, 6.405, 16.15], [4.779, 7.23, 7.133], [6.358, 0.833, 6.28], [8.846, 0.122, 11.004], [8.28, 4.0, 5.45], [10.03, 7.358, 5.737], [0.396, 3.266, 5.352], [7.738, 0.859, 7.179], [6.166, 4.735, 10.004], [0.888, 8.255, 5.611], [6.811, 3.658, 6.042], [9.941, 6.838, 10.368], [4.537, 10.18, 11.336], [4.859, 0.7, 6.996], [0.024, 4.145, 8.884], [2.676, 7.34, 11.386], [2.826, 1.735, 11.441], [3.263, 0.778, 7.43], [5.837, 3.566, 8.914], [2.899, 4.752, 10.554], [3.914, 7.117, 8.476], [10.159, 9.804, 7.314], [6.609, 2.028, 11.218], [6.037, 6.415, 6.491], [4.265, 3.652, 8.457], [10.345, 3.834, 12.265], [6.083, 2.195, 9.709], [1.556, 3.648, 8.667], [3.024, 5.801, 11.803], [0.844, 1.93, 6.157], [7.196, 6.24, 7.65], [6.655, 10.052, 5.299], [10.175, 5.834, 5.17], [2.006, 9.922, 10.82], [0.064, 5.542, 9.669], [2.39, 1.992, 6.72], [0.516, 8.002, 10.088], [3.309, 0.436, 10.61], [7.415, 8.677, 5.693], [9.1, 9.266, 11.782], [9.646, 3.13, 9.78], [3.346, 0.819, 9.039], [9.21, 0.554, 7.826], [8.287, 7.394, 8.068], [9.414, 2.93, 11.38], [6.299, 2.237, 5.435], [8.869, 8.301, 5.049], [2.048, 8.372, 10.319], [10.222, 1.77, 7.356], [4.637, 5.714, 12.058], [9.799, 1.322, 11.642], [5.709, 6.048, 10.86], [7.6, 8.695, 7.335], [9.066, 0.224, 9.399], [2.43, 9.941, 6.96], [9.228, 2.979, 15.7], [2.388, 2.988, 17.802], [2.595, 8.145, 16.424], [9.406, 4.212, 14.712], [6.198, 9.143, 21.69], [0.127, 5.38, 13.572], [3.41, 10.275, 14.343], [2.7, 9.146, 21.692], [9.786, 7.906, 17.346], [9.77, 5.413, 18.075], [8.092, 7.796, 12.87], [4.992, 3.643, 15.94], [4.445, 6.74, 19.687], [9.154, 1.422, 15.157], [0.984, 5.667, 15.72], [4.443, 2.743, 21.264], [9.696, 6.704, 21.649], [0.947, 9.465, 19.878], [2.697, 3.891, 21.701], [7.726, 3.076, 16.333], [6.194, 1.45, 21.634], [6.587, 9.219, 12.943], [2.697, 0.08, 20.158], [0.939, 1.495, 19.679], [6.199, 0.081, 20.162], [4.443, 1.49, 19.678], [5.048, 8.672, 17.46], [9.698, 0.084, 20.164], [9.698, 9.148, 21.696], [10.387, 9.582, 15.554], [4.448, 9.463, 19.873], [7.947, 1.494, 19.682], [4.448, 7.997, 21.268], [1.129, 1.32, 17.541], [3.823, 9.941, 16.361], [0.944, 2.742, 21.269], [5.238, 0.06, 13.395], [6.192, 3.891, 21.691], [6.553, 4.844, 16.4], [6.656, 8.075, 16.14], [7.092, 0.928, 16.11], [7.95, 7.997, 21.269], [5.911, 1.235, 17.62], [6.195, 5.331, 20.168], [2.696, 5.332, 20.174], [3.914, 7.014, 17.509], [9.99, 0.195, 17.933], [0.948, 7.999, 21.274], [9.695, 1.452, 21.639], [5.914, 4.406, 18.123], [2.704, 5.53, 18.049], [3.498, 2.4, 13.906], [9.697, 5.334, 20.175], [7.95, 6.743, 19.686], [0.547, 7.74, 15.847], [7.537, 6.512, 17.121], [10.021, 7.244, 14.174], [7.948, 4.217, 19.881], [7.951, 9.466, 19.876], [7.27, 7.157, 14.527], [2.697, 6.704, 21.645], [1.323, 1.177, 15.426], [2.693, 1.449, 21.629], [0.946, 4.218, 19.886], [6.2, 6.701, 21.639], [0.984, 4.644, 17.435], [5.7, 9.808, 15.361], [4.442, 4.214, 19.876], [7.945, 2.745, 21.268], [9.694, 3.894, 21.701], [4.478, 2.751, 17.772], [2.647, 0.064, 17.967], [0.943, 6.745, 19.691], [7.919, 9.615, 16.588], [8.854, 6.719, 17.927], [2.78, 1.313, 14.807], [2.052, 5.44, 13.016], [3.808, 2.35, 12.44], [3.826, 1.495, 16.143], [10.397, 2.985, 16.855], [4.666, 2.45, 14.988], [9.463, 9.501, 17.01], [6.02, 9.057, 11.089], [-0.046, 0.527, 15.147], [5.341, 2.047, 12.193], [1.149, 0.949, 11.851], [6.025, 1.596, 14.556], [7.806, 3.043, 11.656]]}, "run_times": ["melt and quench of 2 cells with the learned potential PET-MAD, 64 runs (159 atoms): 2,230 to 5,603 s each on 4 vCPUs (AMD EPYC, Intel Xeon).", "r²SCAN relaxation, 128 runs (159 atoms): 107 to 1,411 s each on 16 vCPUs (AMD EPYC, Intel Xeon).", "HSE06 single point, 4 runs (159 atoms): 487 to 757 s each on 16 vCPUs (AMD EPYC, Intel Xeon)."]}